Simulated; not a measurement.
{"formula": "LiCu2Sn", "space_group": "P6_3/mmc", "property": "relaxed structure and formation energy", "method": {"name": "r²SCAN", "program": "dft", "known_error": "On alloys and other crystals with few anions or none in our tests, it missed measured formation enthalpies by 0.05 eV per atom and volumes by 1.5% on average. Its competing phases and elements may have used one too. Put on one zero, their energies agreed within 0.13 meV per atom in nine of ten, but about one magnetic run in fifty ended in another state."}, "notes": ["A learned potential took the relaxation's first steps, and DFT finished it. No distortion of lower symmetry was looked for, except any that an order of spins or orbitals brings, so the crystal may be unstable against one.", "The values with spin–orbit coupling rest on a further run, with no atom moved. All the others leave it out.", "The hull is built from a list of measured and predicted phases of these elements, in the same method. Most of those were relaxed by a learned potential and then loosely by DFT, which in a few left the potential's cell as it was.", "In our tests the cohesive energies of 22 transition metals missed by 0.4 eV per atom on average, and a compound carries its elements' errors in proportion.", "The states at the Fermi level are averaged over about 0.1 eV.", "The formation energy is relative to bcc Li, fcc Cu and grey Sn.", "r²SCAN puts grey tin, the reference for Sn, about 0.1 eV per atom too far below white tin, the metal (against the real difference in Mehl et al., arXiv:2010.07168). So a metal's formation energy can be about 0.1 eV too high for each Sn atom, as our fit to measured intermetallics also finds, with a wide scatter. That changes its energy above the hull only where elemental Sn is a competing phase."], "caution": "Some of these results are doubtful; see the notes after them.", "structure": {"cell": {"a": 4.277, "c": 7.567}, "sites": [["Li", "2a", 0, 0, 0], ["Cu", "4f", "1/3", "2/3", 0.5896], ["Sn", "2c", "1/3", "2/3", 0.25]], "relaxed_in": "r²SCAN", "before_relaxation": {"source": "a calculated one from the Materials Project", "space_group": "P6_3/mmc", "cell": {"a": 4.257, "c": 7.612}, "sites": [["Li", "2a", 0, 0, 0], ["Cu", "4f", "1/3", "2/3", 0.5894], ["Sn", "2c", "1/3", "2/3", 0.25]]}}, "values": {"formation_energy_eV_per_atom": -0.186, "energy_above_hull_meV_per_atom": 15, "cohesive_energy_eV_per_atom": 3.34, "band_gap_eV": 0.0, "states_at_fermi_level_per_eV_per_atom": 0.21, "unenhanced_sommerfeld_coefficient_mJ_per_K2_per_mol_of_atoms": 0.5, "density_g_per_cm3": 7.0, "volume_Å3_per_atom": 14.98, "magnetic_order": "none", "formation_energy_with_spin_orbit_eV_per_atom": -0.185, "band_gap_with_spin_orbit_eV": 0.0, "states_at_fermi_level_with_spin_orbit_per_eV_per_atom": 0.21, "dimensions_of_bonding": 3, "is_polar": false, "nearest_neighbours_Å": {"Cu–Cu": 2.43, "Li–Cu": 2.56, "Cu–Sn": 2.57}, "neighbours": {"Li": "6 Cu at 2.56 Å and 6 Sn at 3.11 Å", "Cu": "4 Cu (1 at 2.43 and 3 at 2.82 Å), 3 Li at 2.56 Å and 4 Sn (1 at 2.57 and 3 at 2.75 Å)", "Sn": "8 Cu (2 at 2.57 and 6 at 2.75 Å) and 6 Li at 3.11 Å"}, "shortest_distances_of_other_pairs_Å": {"Li–Li": 3.78}, "lowest_mixture_of_other_formulas": [{"formula": "Li2CuSn2", "space_group": "I4_1/amd", "share_of_atoms": 0.625, "formation_energy_eV_per_atom": -0.321, "structure_is_from": "the Materials Project"}, {"formula": "Cu", "share_of_atoms": 0.375}], "energy_above_that_mixture_meV_per_atom": 15}, "notes_on_the_results": {"notes": ["Learned potentials relaxed some other structures of this formula and put them higher, and DFT didn't calculate them, so one may still be lower. The nearest is in space group Fm-3m, and is estimated to lie about 35 meV per atom higher.", "The relaxed crystal is itself among the listed phases, one from the Materials Project, and the Materials Project or the COD lists a sample in its space group.", "No lower state came from starting with parallel spins."]}, "run_times": {"relaxation_and_ground_state": ["r²SCAN single point, 5 runs (8 atoms): from 7 s (320 k-points, spin-polarised, light settings) to 14 s (1,008 k-points) on 4 vCPUs (Intel Xeon), summing to 45 s.", "r²SCAN relaxation, 2 runs (8 atoms, 5 steps): 8 s (405 k-points) and 17 s (1,008 k-points) on 4 vCPUs.", "r²SCAN single point with band energies (8 atoms, 486 k-points, bands at 155 k-points): 21 s on 4 vCPUs (Intel Xeon Platinum 8375C).", "r²SCAN single point with density of states (8 atoms, 196 k-points, 1,568-point k-mesh for the density of states): 10 s on 4 vCPUs (AMD EPYC).", "r²SCAN+SOC single point with density of states (8 atoms, 196 k-points, 1,568-point k-mesh for the density of states): 30 s on 4 vCPUs (AMD EPYC).", "Together these used 8.7 vCPU-minutes."]}}